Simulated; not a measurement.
{"formula": "LiB13C2", "space_group": "Imma", "property": "point defect", "of": {"defect": "Si on C's site"}, "method": {"name": "r²SCAN supercell at one k-point, searched from several starting structures in PBEsol, corrected for its size, and set against HSE06's band edges", "program": "VASP 6.6.1, with our DFT code for the band edges and the permittivity, and pydefect 0.10.1 for the correction"}, "notes": ["Charges from +2 to −2 were calculated, in a supercell of 128 atoms whose images lie 9.8 Å apart. There, at one mean-value k-point, away from Γ, VASP relaxed 18 defect structures with PBEsol, and then, with r²SCAN, the best at each charge that the defect held. A relaxation stops, often at its first step in the second functional, once it is predicted to gain under 4 meV more in the first or 8 meV in the second, and that gain is counted. One that runs out of steps may have up to 50 meV left. The size correction (after Kumagai and Oba) uses a static permittivity of 9.3 to 19.3 by axis.", "An electron that might trap itself beside it wasn't sought. Only the nearest neighbours are listed, so longer bonds may be left out.", "The remaining notes are on the crystal's structure and ground state.", "The gap in r²SCAN is typically 20 to 30% too narrow, by our tests."], "caution": "Some of these results are doubtful; see the notes after them.", "structure": {"cell": {"a": 5.664, "b": 10.81, "c": 8.028}, "sites": [["Li", "4e", 0, 0.25, 0.1962], ["B", "4e", 0, 0.25, 0.8641], ["B", "8h", 0, 0.0738, 0.6772], ["B", "8h", 0, 0.1667, 0.4878], ["B", "16j", 0.1604, 0.0689, 0.3408], ["B", "16j", 0.2469, 0.0717, 0.9485], ["C", "8h", 0, 0.1193, 0.8704]], "relaxed_in": "r²SCAN", "starting_structure": "a calculated one from the Materials Project"}, "values": {"stable_charges": null, "transition_levels": null, "formation_energy_with_fermi_level_at_valence_band_top_eV": null, "formation_energy_with_fermi_level_in_mid_gap_eV": null}, "ground_state": {"method": "r²SCAN", "program": "our DFT code", "energy_above_hull_meV_per_atom": 0, "magnetic_order": "none"}, "notes_on_the_results": {"notes": ["The band edges are HSE06's, by our DFT code, 3.4 eV apart. Aligned by the mean electrostatic potential, HSE06's valence-band top lies 0.48 eV below r²SCAN's, and its conduction-band bottom 0.10 eV above r²SCAN's, whose gap is 2.81 eV with the supercell's settings. Unless it is said below, a deep level stays put while those edges move, so its depth changes by that edge's shift.", "The defect's levels aren't settled, since the search for a trapped hole found only one that has at most a quarter of its orbital on any one atom, and whose depth this method can't give. Such a carrier can still be a small polaron that one atom shares with its neighbours. By r²SCAN or r²SCAN+rVV10, with the self-interaction taken out, most that we examined had over two thirds of their orbital on seven atoms.", "What follows is what came out all the same, and none of it is settled. As the Fermi level rises through the gap, the defect's charge goes from +2 to 0, then −1, then −2. (+2/0) isn't settled: at a charge of +1, its electron might trap itself in so polar a crystal, and no distortion that would trap it was calculated. Whatever that state's energy, the charges +2 and 0 cross 0.85 eV above the valence-band top and 2.54 eV below the conduction-band bottom. The charge of 0 may not be stable at all, since the state at a charge of +1 may lie lower. (0/−1) lies 2.85 eV above the valence-band top and 0.54 eV below the conduction-band bottom. (−1/−2) lies 3.02 eV above the valence-band top and 0.37 eV below the conduction-band bottom.", "At a charge of 0, it has 4 B at 1.89 to 2.07 Å and 1 C at 2.26 Å, where C had 4 B at 1.41 to 1.63 Å, and lies 0.4 Å off the site, and one B atom has moved 1.4 Å away from the defect's site. At a charge of −1, with one unpaired electron and 63% of the atoms' spin on one C, one B and one Si, it has 4 B at 1.85 to 1.92 Å, where C had 4 B at 1.41 to 1.63 Å, and one B atom has moved 1.1 Å away from the defect's site. At a charge of +2, it has 10 B at 1.93 to 2.15 Å, where C had 4 B at 1.41 to 1.63 Å, and lies 1.3 Å off the site, and one Li atom has moved 0.8 Å away from the defect's site. At a charge of −2, it has 4 B at 1.85 Å, where C had 4 B at 1.41 to 1.63 Å, and one Li atom has moved 1.0 Å off its site.", "Formation energy, not settled: 3.27 eV with the Fermi level in mid-gap (1.57 eV at the valence-band top and 2.36 eV at the conduction-band bottom), under the conditions of growth that favour the defect most, with chemical potentials, counted from the elements at 0 K, of −0.17 eV for Si and −0.78 eV for C, in equilibrium with elemental B, solid SiB₃ from the Materials Project and solid LiSiB₆ from the Materials Project.", "At a charge of −1 the defect can capture a hole from the valence-band top, which frees 2.85 eV. Its luminescence isn't settled, since its levels aren't, so these numbers are only for information. The atoms then move, by 1.8 amu^½ Å in mass-weighted distance, and give 0.75 eV to phonons, so the emission peaks at 2.10 eV. Of that relaxation, 0.11 eV is the correction for the cell's size, mostly for the ions' polarisation beyond it. The motion and its forces are only those within the cell. By the forces that set off that motion, the phonons' mean energy is 69 meV, and so the Huang–Rhys factor is 11. That makes the band 0.54 eV wide at half its height in the cold, and 0.57 eV at 300 K. The two states' parabolas cross 1.5 eV up, which is the classical barrier to capture without light. Any error in HSE06's gap passes into these energies.", "These further numbers aren't settled. A state at a charge of +1 isn't counted, since a carrier might trap itself more deeply. If it is counted, then by r²SCAN's own states, at +2, +1, 0, −1 and −2, the metastable (+2/+1) lies 1.05 eV above the valence-band top. At a charge of +1 the search for a trapped hole found one that is bound by 0.51 eV, but only 19% of it lies on its leading atom. The distortion that traps the hole costs 0.74 eV, so that its light would peak at 2.14 eV."], "on_the_method": {"known_error": "This sort of defect wasn't checked systematically, but donors' levels deeper than 0.1 eV were 0.4 eV from measured ones on average, and anion vacancies' 0.6 eV; formation energies were 0.5 eV off for Schottky and Frenkel pairs, nearly all in halides, and a like calculation of neutral oxygen vacancies was 0.8 eV off."}}, "run_times": {"this_property": ["Our DFT code, r²SCAN single point (32 atoms, 45 k-points): 7 s on 4 vCPUs (Intel Xeon).", "Our DFT code, HSE06 single point with band energies (32 atoms, 45 k-points, bands at 4 k-points): 1.7 min on 16 vCPUs (AMD EPYC).", "Our DFT code, r²SCAN single point with band energies (32 atoms, 75 k-points, bands at 4 k-points): 9 s on 4 vCPUs (Intel Xeon).", "Our DFT code, r²SCAN DFPT Γ-point phonons, permittivity and Born charges with their ground state (32 atoms, 45 k-points, further k-points of its own for the field's response): 51 s on 16 vCPUs (AMD EPYC).", "Our DFT code, r²SCAN DFPT Γ-point phonons with their ground state (32 atoms, 160 k-points): 94 s on 16 vCPUs (AMD EPYC).", "pydefect, finite-size charge corrections, 42 runs: 2 to 12 s each on 4 vCPUs, summing to 4.3 min.", "Its runs, timed or not, include those on the perfect crystal, and any on an element, but not those behind its hull of competing phases."]}}